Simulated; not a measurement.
{"formula": "PbV2Cl6", "space_group": "P-31m", "property": "effective masses", "method": {"name": "r²SCAN+U+rVV10 without spin–orbit coupling or phonons, as the bare bands' conductivity masses, averaged over each edge's carriers at 300 K", "program": "The DFT code and BoltzTraP2 26.3.1"}, "notes": ["A carrier's mass is the harmonic mean over directions.", "The distance to the next band is the least at one k-point, among the states within 0.1 eV of the edge.", "Spin–orbit coupling on its heavy atoms can change the masses markedly.", "The moments are held in their order, which a real crystal may have lost at 300 K. Another order, even of nearly the same energy, can halve or double a heavy mass.", "These masses can depend strongly on the U, and with the same U two codes differed by a quarter in one of our tests. Real carriers in such a crystal may hop as small polarons, which are left out.", "The remaining notes are on the crystal's structure and ground state.", "In our tests on five chlorides and bromides, the gap in r²SCAN with a U was up to 1.5 eV too narrow.", "With spin–orbit coupling a gap in r²SCAN+U+rVV10 is usually too narrow, so it needn't be nearer the real one than the gap without.", "r²SCAN+U+rVV10 can choose the wrong magnetic order, or give one to a crystal that really has none."], "caution": "Some of these results are doubtful; see the notes after them.", "values": {"electron_mass_mₑ": 1.3, "electron_masses_by_direction_mₑ": {"in the ab plane": 1.6, "along c": 0.86}, "electron_density_of_states_mass_mₑ": 4.5, "effective_density_of_conduction_states_at_300_K_per_cm3": 2.4e+20, "distance_to_the_next_conduction_band_of_its_spin_eV": 0.0, "hole_mass_mₑ": 3.9, "hole_masses_by_direction_mₑ": {"in the ab plane": 6.2, "along c": 2.3}, "hole_density_of_states_mass_mₑ": 5.6, "effective_density_of_valence_states_at_300_K_per_cm3": 3.4e+20, "distance_to_the_next_valence_band_of_its_spin_eV": 0.01}, "structure": {"cell": {"a": 6.419, "c": 6.209}, "sites": [["Pb", "1a", 0, 0, 0], ["V", "2d", "1/3", "2/3", 0.5], ["Cl", "6k", 0.365, 0, 0.2714]], "relaxed_in": "r²SCAN+U+rVV10 (U = 1 eV on V)", "starting_structure": "a calculated one from the Alexandria database"}, "ground_state": {"method": "r²SCAN+U+rVV10", "program": "dft", "energy_above_hull_meV_per_atom": 33, "magnetic_order": "antiferromagnetic"}, "notes_on_the_results": {"notes": ["The magnetic cell is twice as large as the crystal's primitive cell. That folds the bands, so the next band can be the same one, brought from another wavevector."], "on_the_method": {"known_error": "We have no test on magnets or on bands as narrow as its holes', whose masses depend strongly on the functional and the U, and whose real carriers often hop as small polarons."}}, "run_times": {"this_property": ["r²SCAN+U+rVV10 single point with band energies, 7 runs (18 atoms, 108 k-points, spin-polarised): from 12 s (bands at 1 k-point) to 2.3 min (bands at 320 k-points) on 16 vCPUs (Intel Xeon), summing to 7.0 min.", "BoltzTraP2, band interpolation and Boltzmann transport (18 atoms, 20 bands, 416 irreducible k-points): 17 s on 4 vCPUs (Intel Xeon).", "Together these used 1.9 vCPU-hours."]}}